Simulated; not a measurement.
{"material": "amorphous Sn₇₂Si₂₈ oxide", "family": "amorphous oxide semiconductors", "design": {"base": "Sn", "second": "Si", "second_percent": 28, "third": null, "third_percent": 0, "fourth": null, "fourth_percent": 0}, "nominal_atomic_percent": {"O": 66.67, "Si": 9.33, "Sn": 24.0}, "method": "One cell of this glass, which learned potentials quenched from the melt and DFT then relaxed. One cell's values scatter about the glass's. Springs kept the hot anions from pairing. So fast a quench leaves more disorder than a real glass has, and the composition may really crystallise or unmix. VASP then calculated the cells in r²SCAN+rVV10 at one k-point, without spin. A cell counts as relaxed if no force is over 0.15 eV/Å. A learned potential proposes how the ions follow a strain or a field, and directions in which it slides are pinned. That can leave one cell's modulus a fifth too high. The moduli are Voigt's averages, an upper bound. Neighbours are counted within 1.32 times the cation's usual distance to its three nearest anions, and their means are over the cations. The mean bond length averages each kind of bond's median. The formation energy is from the elements' crystals and molecules, whose runs had their own cutoff and k-meshes, with no correction. The electrons' responses are plain r²SCAN's. The spectrum is of independent electrons on a finer mesh, with the empty bands raised by HSE06's shift. Tauc's line is fitted where α is 30,000 to 200,000 per cm, and no gap is given where it ends well below the cells' lowest transitions. The index is at 633 nm, from ε∞ in a finite field, with that spectrum's dispersion.", "check_against_measurements": {"summary": "Against measurements on dense films and bulk glasses of oxides and oxynitrides, this method's mean error, and its root-mean-square error in a change, were: density 1% low and 5% (45 cases); Young's modulus 18% low and 21% (29 cases); index 1% high and 3% (34 cases); dielectric constant κ 3% low and 37% (76 cases); Tauc gap 13% low and 23% (31 cases, and 1 with no value). Over amorphous materials of all sorts, they were 1% high and 2% for 50 bond lengths, and 1% high and 13% for 53 coordination numbers. No formation energy or thermal conductivity was compared.", "properties": {"density": {"bar": "met", "least_change_taken_as_resolved": "12%"}, "Young's modulus": {"bar": "missed, with an error in a change of 21% (23% among films), against a bar of 11% and 64% for predicting no change", "least_change_taken_as_resolved": "26%"}, "refractive index": {"bar": "missed, with an error in a change of 4.1% among films, against a bar of 3.5% and 19% for predicting no change", "least_change_taken_as_resolved": "7%"}, "dielectric constant κ": {"bar": "missed, with an error in a change of 37% (45% among films), against a bar of 15% and 90% for predicting no change", "least_change_taken_as_resolved": "57%"}, "mean bond length": {"bar": "missed, with an error in a change of 2.7% among films, against a bar of 2% and 22% for predicting no change", "least_change_taken_as_resolved": "4%"}, "mean coordination number": {"bar": "missed, with an error in a change of 13% (15% among films), against a bar of 10% and 69% for predicting no change", "least_change_taken_as_resolved": "17%"}}}, "atoms_in_the_cell": {"O": 68, "Si": 10, "Sn": 24}, "density_g_per_cm3": 5.244, "youngs_modulus_gpa": 93.467, "mean_coordination": 5.147, "mean_bond_length_angstrom": 1.956, "formation_energy_ev_per_atom": -2.034, "bulk_modulus_gpa": 63.072, "shear_modulus_gpa": 37.297, "failures": [], "structure_from_the_learned_potential": {"cubic_cell_side_angstrom": 11.022, "positions_angstrom": {"O": [[9.879, 9.539, 10.514], [6.553, 4.565, 1.674], [9.947, 7.57, 7.972], [10.444, 4.768, 9.83], [3.069, 10.941, 2.235], [0.193, 7.414, 5.42], [8.606, 2.901, 9.268], [4.92, 8.826, 6.284], [10.721, 1.467, 5.658], [2.576, 8.094, 7.548], [6.122, 2.654, 10.305], [9.212, 5.938, 1.552], [1.105, 8.814, 9.629], [6.53, 3.33, 7.849], [7.485, 8.926, 7.432], [1.355, 7.607, 2.78], [7.193, 5.031, 9.76], [6.55, 6.391, 3.828], [6.619, 4.885, 5.841], [3.767, 10.218, 8.273], [9.373, 10.709, 7.932], [3.784, 0.657, 5.93], [7.927, 7.681, 10.459], [2.216, 2.651, 6.663], [10.186, 1.164, 10.409], [7.796, 9.757, 1.69], [3.238, 9.489, 0.19], [1.159, 5.605, 8.009], [4.731, 5.236, 7.665], [0.064, 7.365, 0.494], [7.972, 0.748, 4.52], [9.817, 3.197, 0.991], [4.325, 7.552, 3.156], [0.788, 9.846, 1.142], [1.325, 2.141, 0.781], [9.425, 4.556, 7.376], [9.845, 8.22, 2.742], [0.005, 2.667, 8.264], [10.024, 0.729, 1.789], [1.301, 5.045, 1.053], [4.136, 3.889, 1.441], [10.911, 5.814, 3.172], [3.121, 6.443, 5.573], [7.433, 10.231, 9.989], [5.436, 10.351, 1.165], [7.552, 8.94, 4.741], [8.3, 4.222, 3.909], [4.724, 3.101, 6.005], [5.466, 10.285, 3.91], [8.762, 6.379, 5.354], [2.634, 2.265, 3.772], [1.641, 0.472, 9.331], [6.44, 0.36, 7.118], [2.931, 6.581, 9.658], [5.967, 7.02, 1.045], [2.973, 5.112, 3.243], [0.388, 3.197, 3.221], [2.971, 9.697, 4.448], [0.668, 4.798, 5.466], [2.635, 3.887, 9.738], [0.656, 10.816, 3.904], [1.1, 10.563, 6.63], [4.083, 1.892, 8.314], [3.979, 1.228, 0.18], [5.259, 8.566, 9.579], [7.406, 1.409, 1.352], [9.82, 9.926, 5.478], [5.395, 1.651, 2.924]], "Si": [[0.102, 10.943, 5.38], [3.916, 10.762, 0.835], [7.581, 5.425, 4.712], [10.645, 6.986, 2.03], [5.619, 4.167, 6.853], [0.3, 8.909, 10.983], [10.719, 1.844, 0.834], [7.092, 3.472, 9.331], [9.885, 3.74, 8.704], [3.718, 2.089, 6.782]], "Sn": [[2.969, 9.712, 6.449], [4.899, 5.748, 2.429], [8.816, 8.809, 8.924], [1.048, 2.857, 5.112], [3.919, 0.661, 3.925], [5.735, 9.785, 8.023], [1.317, 5.303, 10.118], [3.014, 6.125, 7.518], [7.567, 5.919, 0.399], [10.935, 0.736, 8.498], [6.968, 0.187, 2.93], [5.6, 8.307, 4.467], [10.553, 6.062, 6.858], [1.645, 6.249, 4.307], [9.771, 4.225, 2.628], [3.072, 8.619, 9.469], [1.685, 9.548, 2.84], [2.763, 1.993, 9.782], [7.977, 10.634, 6.147], [8.718, 0.048, 0.391], [2.194, 3.568, 2.079], [9.426, 8.121, 4.637], [6.443, 8.868, 0.243], [5.765, 2.686, 1.182]]}}, "structure_relaxed_by_dft": {"cubic_cell_side_angstrom": 11.013, "positions_angstrom": {"O": [[9.848, 9.511, 10.52], [6.572, 4.545, 1.654], [9.931, 7.549, 7.95], [10.419, 4.794, 9.821], [3.071, 10.946, 2.243], [0.195, 7.412, 5.407], [8.603, 2.888, 9.255], [4.923, 8.825, 6.297], [10.694, 1.463, 5.68], [2.562, 8.096, 7.546], [6.114, 2.646, 10.278], [9.219, 5.941, 1.529], [1.093, 8.851, 9.608], [6.535, 3.32, 7.813], [7.475, 8.912, 7.425], [1.351, 7.604, 2.772], [7.187, 5.025, 9.721], [6.544, 6.38, 3.802], [6.588, 4.882, 5.806], [3.77, 10.225, 8.278], [9.369, 10.699, 7.939], [3.784, 0.651, 5.933], [7.911, 7.665, 10.426], [2.184, 2.61, 6.668], [10.181, 1.137, 10.4], [7.786, 9.729, 1.686], [3.229, 9.481, 0.208], [1.16, 5.604, 8.001], [4.723, 5.229, 7.663], [0.094, 7.357, 0.483], [7.954, 0.747, 4.516], [9.804, 3.183, 0.982], [4.317, 7.554, 3.134], [0.78, 9.847, 1.151], [1.322, 2.131, 0.784], [9.437, 4.526, 7.353], [9.838, 8.221, 2.729], [0.034, 2.663, 8.306], [10.003, 0.712, 1.8], [1.277, 5.024, 1.064], [4.137, 3.884, 1.43], [10.9, 5.814, 3.176], [3.133, 6.459, 5.574], [7.4, 10.226, 9.967], [5.429, 10.341, 1.166], [7.535, 8.924, 4.734], [8.304, 4.213, 3.891], [4.69, 3.1, 6.0], [5.459, 10.278, 3.903], [8.751, 6.369, 5.343], [2.631, 2.262, 3.781], [1.664, 0.47, 9.337], [6.434, 0.37, 7.113], [2.924, 6.599, 9.679], [5.962, 6.996, 1.023], [2.984, 5.109, 3.244], [0.377, 3.185, 3.22], [2.971, 9.66, 4.45], [0.692, 4.79, 5.462], [2.629, 3.919, 9.747], [0.663, 10.807, 3.916], [1.1, 10.559, 6.643], [4.073, 1.902, 8.325], [3.982, 1.245, 0.191], [5.241, 8.554, 9.583], [7.398, 1.399, 1.336], [9.809, 9.908, 5.483], [5.398, 1.66, 2.921]], "Si": [[0.096, 10.93, 5.391], [3.911, 10.764, 0.839], [7.574, 5.412, 4.694], [10.665, 6.991, 2.028], [5.606, 4.162, 6.834], [0.296, 8.914, 10.974], [10.706, 1.823, 0.842], [7.087, 3.459, 9.3], [9.885, 3.735, 8.705], [3.7, 2.081, 6.792]], "Sn": [[2.976, 9.71, 6.45], [4.919, 5.752, 2.415], [8.814, 8.793, 8.91], [1.034, 2.842, 5.107], [3.93, 0.675, 3.928], [5.744, 9.792, 8.046], [1.303, 5.334, 10.123], [3.014, 6.132, 7.525], [7.579, 5.904, 0.369], [10.952, 0.72, 8.491], [6.966, 0.182, 2.92], [5.577, 8.302, 4.469], [10.548, 6.048, 6.837], [1.654, 6.247, 4.305], [9.774, 4.233, 2.604], [3.061, 8.633, 9.466], [1.694, 9.547, 2.842], [2.747, 2.02, 9.791], [7.969, 10.623, 6.144], [8.701, 0.043, 0.383], [2.197, 3.559, 2.084], [9.413, 8.114, 4.622], [6.432, 8.854, 0.242], [5.763, 2.678, 1.167]]}}, "run_times": ["melt and quench on the learned potential PET-MAD-S 1.6 (with VASP's single points, to correct its pressure), 6 runs (99 to 102 atoms): 1,942 to 5,377 s each on 16 vCPUs (AMD EPYC, Intel Xeon).", "r²SCAN+rVV10 relaxation in VASP, 6 runs (99 to 102 atoms): 402 to 902 s each on 16 vCPUs (AMD EPYC, Intel Xeon).", "r²SCAN response to a field in VASP, 4 runs (99 to 102 atoms): 2,059 to 3,218 s each on 16 vCPUs (AMD EPYC).", "r²SCAN response to a field in VASP (again, by damped steps, as the Born charges had missed their sum rule) (99 atoms): 6,279 s on 16 vCPUs (AMD EPYC).", "r²SCAN+rVV10 force constants in VASP, 4 runs (99 to 102 atoms): 574 to 1,576 s each on 16 vCPUs (AMD EPYC, Intel Xeon).", "r²SCAN+rVV10 elastic constants in VASP, 6 runs (99 to 102 atoms): 1,230 to 1,705 s each on 16 vCPUs (AMD EPYC).", "HSE06 levels in VASP, 4 runs (99 to 102 atoms): 182 to 428 s each on 16 vCPUs (AMD EPYC, Intel Xeon).", "r²SCAN optical spectrum in VASP, 4 runs (99 to 102 atoms): 1,129 to 2,449 s each on 16 vCPUs (AMD EPYC, Intel Xeon)."]}